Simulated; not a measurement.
{"formula": "Pt6CuZn3", "space_group": "P2_1/m", "property": "electric field gradients and quadrupole couplings", "method": {"name": "r²SCAN", "program": "dft", "known_error": "These runs use's own PAW data, which differ from the ground state's."}, "notes": ["The gradients are for atoms at rest. Vzz is the tensor's principal value of largest size. A coupling is the size of eQVzz/h, for the isotope's tabulated quadrupole moment Q (Stone, IAEA, INDC(NDS)-0833, 2021). A site's number counts its element's sites in the structure's order.", "Spin–orbit coupling is left out, which can move the gradients at and beside Pt. In our tests it moved some heavy elements' by next to nothing, and Bi's in Bi₂Se₃ by over half."], "caution": "Some of these results are doubtful; see the notes after them.", "structure": {"cell": {"a": 7.262, "b": 4.447, "c": 9.552, "beta": 111.56}, "sites": [["Pt", "2e", 0.0373, 0.25, 0.4236], ["Pt", "2e", 0.2411, 0.25, 0.0146], ["Pt", "2e", 0.3466, 0.25, 0.3267], ["Pt", "2e", 0.4298, 0.25, 0.6363], ["Pt", "2e", 0.6486, 0.25, 0.2127], ["Pt", "2e", 0.8336, 0.25, 0.8246], ["Cu", "2e", 0.5371, 0.25, 0.9257], ["Zn", "2e", 0.1311, 0.25, 0.7224], ["Zn", "2e", 0.7267, 0.25, 0.5219], ["Zn", "2e", 0.9489, 0.25, 0.1214]], "relaxed_in": "r²SCAN", "starting_structure": "a calculated one from the Alexandria database"}, "values": {"sites": {"Pt1": {"Vzz_1e21_V_per_m2": -8.53, "asymmetry": 0.17, "Vzz_axis": "at 62° to its shortest bond (to Zn)"}, "Pt2": {"Vzz_1e21_V_per_m2": -6.95, "asymmetry": 0.25, "Vzz_axis": "at 40° to its shortest bond (to Cu)"}, "Pt3": {"Vzz_1e21_V_per_m2": -1.34, "asymmetry": 0.26, "Vzz_axis": "at 56° to its shortest bond (to Pt)"}, "Pt4": {"Vzz_1e21_V_per_m2": -5.37, "asymmetry": 0.45, "Vzz_axis": "at 23° to its shortest bond (to Cu)"}, "Pt5": {"Vzz_1e21_V_per_m2": -6.63, "asymmetry": 0.5, "Vzz_axis": "towards a neighbouring Pt"}, "Pt6": {"Vzz_1e21_V_per_m2": -8.02, "asymmetry": 0.86, "Vzz_axis": "towards a neighbouring Pt"}, "Cu": {"Vzz_1e21_V_per_m2": -0.36, "asymmetry": 0.08, "isotope": "63Cu", "quadrupole_coupling_size_MHz": 1.92, "highest_NQR_line_MHz": 0.963}, "Zn1": {"Vzz_1e21_V_per_m2": -1.11, "asymmetry": 0.39, "isotope": "67Zn", "quadrupole_coupling_size_MHz": 3.28, "highest_NQR_line_MHz": 0.957}, "Zn2": {"Vzz_1e21_V_per_m2": 0.58, "asymmetry": 0.37, "isotope": "67Zn", "quadrupole_coupling_size_MHz": 1.7, "highest_NQR_line_MHz": 0.497}, "Zn3": {"Vzz_1e21_V_per_m2": -1.18, "asymmetry": 0.3, "isotope": "67Zn", "quadrupole_coupling_size_MHz": 3.47, "highest_NQR_line_MHz": 1.02}}}, "ground_state": {"method": "r²SCAN", "program": "dft", "energy_above_hull_meV_per_atom": 63, "magnetic_order": "none"}, "notes_on_the_results": {"notes": ["At Pt3, a coarser mesh of k-points changes the gradient by 19%.", "By Löwdin's projections in the DFT code, Pt1's d orbitals hold 9.29 electrons, and dxy + dx²−y² − (dxz + dyz)/2 − dz² is +0.06, with z along the axis of Vzz; Pt2's d orbitals hold 9.25 electrons, and dxy + dx²−y² − (dxz + dyz)/2 − dz² is +0.03, with z along the axis of Vzz; Pt6's d orbitals hold 9.22 electrons, and dxy + dx²−y² − (dxz + dyz)/2 − dz² is +0.04, with z along the axis of Vzz. These counts move charge from anions to cations, so they compare only between sites with like neighbours, and to about 0.03 electron. A positive imbalance makes Vzz more positive, but uneven p orbitals, which aren't counted, often outweigh it.", "The gradient at Pt1, Pt2, Pt3, Pt4, Pt5 and Pt6 is what is left of large parts that cancel.", "At Cu, Zn1, Zn2 and Zn3, a coarser mesh of k-points may change the gradient by up to a quarter, or by 0.04 × 10²¹ V/m² where it is small.", "We haven't compared a gradient at Pt1, Pt2, Pt3, Pt4, Pt5 and Pt6 with measurement, so the known error doesn't cover it.", "Where the asymmetry is near 1, Vzz's sign and axis say little."]}, "run_times": {"this_property": ["r²SCAN single point with electric field gradients (20 atoms, 672 k-points): 58 s on 16 vCPUs (Intel Xeon).", "r²SCAN single point with electric field gradients on a coarser k-mesh as a check (20 atoms, 320 k-points): 2.8 min on 4 vCPUs (Intel Xeon).", "r²SCAN single point (20 atoms, 320 k-points): 1.7 min on 16 vCPUs (Intel Xeon).", "Together these used 54 vCPU-minutes."]}}